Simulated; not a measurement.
{"material": "amorphous La₀.₆Mg₀.₄O₀.₇₉N₀.₃₄ on GaN", "family": "amorphous insulators on GaN and silicon carbide", "design": {"channel": "GaN", "host": "La", "guest": "Mg", "share": 0.4, "nitrogen": 0.3}, "what": "one periodic stack of amorphous La₀.₆Mg₀.₄O₀.₇₉N₀.₃₄ and GaN(0001), with two interfaces", "formula": "Ga120La33Mg22H18N141O49", "method": "Quenched from the melt with the learned potential PET-MAD, and partly relaxed in r²SCAN with the channel's inner planes held. The barriers use this stack's line-up, HSE06 edges for the channel, and dielectric-dependent PBE0 edges for the vibrating glass. The channel is two mirrored halves, whose backs are capped with hydrogen and face each other across a gap.", "check_against_measurements": {"summary": "Barriers for holes were compared with 18 photoemission values from three groups, mostly of simple oxides on GaN. A change of insulator within one group's values was 0.63 eV off, against 1.03 eV for predicting no change, but among the metal oxides alone it was hardly better than predicting no change. Barriers for electrons failed the same check (1.6 eV off, no better than no change), and oxynitrides, the interface's own dipole and the other properties are unchecked.", "properties": {"barrier for holes": {"bar": "missed, with an error in a change of 0.63 eV, where 0.5 was allowed and predicting no change gives 1.03", "least_change_taken_as_resolved": "0.65 eV"}}, "failed": {"barrier for electrons": "an error in a change of 1.63 eV, against a bar of 0.50 and 1.60 for predicting no change"}}, "known_limit": "Against 12 measured cases on GaN and SiC, ten of this method's conduction edges were within about 0.8 eV, as often high as low. MgO's was about 3 eV too low, and that of an oxide of Al and Ti 1.5 eV too high. So a change in the barrier for electrons between insulators was no better than predicting none.", "caveats": ["By our own rule, a cell is partly crystallised if its cations' strongest Bragg peak is over half a perfect crystal's. Glassy ones have 0.15 to 0.4 of it, and some lie between.", "The hybrid's gaps of these glasses can miss those of real films by about 2 eV either way. Silica's is 9.9 eV against a measured 8.9 (Afanas'ev and Stesmans, 2000), and MgO's barriers on GaN are 2.3 eV for holes and 0.1 for electrons, against a measured 1.2 and 2.8 (Supardan and colleagues, 2019)."], "against_photoemission": "This very pair wasn't compared. In the check's La₂O₃ on GaN, the barrier for holes is 0.97 eV below one group's measured value. Nitrogen moves the valence edge, and this design may miss by another amount.", "quench_ps": 13.8, "partly_crystallised": false, "strongest_bragg_peak_of_the_cations": 0.167, "barriers_ev": {"electrons": 0.747, "holes": -0.909}, "r2scan_gap_at_one_k_point_ev": 0.958, "largest_force_left_ev_angstrom": 0.266, "structure_from_learned_potential": {"lattice_angstrom": [[9.567, 5.524, 0.0], [-9.567, 5.524, 0.0], [0.0, 0.0, 50.618]], "sites_fractional": [["Ga", 0.9991, 0.5077, 0.5451], ["Ga", 0.16, 0.8528, 0.5558], ["Ga", 0.0035, 0.9813, 0.5523], ["Ga", 0.1691, 0.3345, 0.5474], ["Ga", 0.3253, 0.6633, 0.5576], ["Ga", 0.3241, 0.1778, 0.5555], ["Ga", 0.5084, 0.5025, 0.5556], ["Ga", 0.6714, 0.8378, 0.5552], ["Ga", 0.4879, 0.989, 0.5578], ["Ga", 0.656, 0.3171, 0.5566], ["Ga", 0.8338, 0.6531, 0.5554], ["Ga", 0.8376, 0.1646, 0.5564], ["N", 0.1677, 0.679, 0.543], ["N", 0.3336, 0.01, 0.5428], ["N", 0.1578, 0.1636, 0.5399], ["N", 0.337, 0.5025, 0.5428], ["N", 0.4954, 0.826, 0.5435], ["N", 0.4994, 0.3337, 0.5422], ["N", 0.6713, 0.6691, 0.5424], ["N", 0.841, 0.0008, 0.542], ["N", 0.6636, 0.1546, 0.5434], ["N", 0.8213, 0.4832, 0.5406], ["N", 0.989, 0.8154, 0.5384], ["N", 0.0026, 0.3387, 0.5412], ["Ga", 0.1706, 0.6722, 0.5028], ["Ga", 0.3346, 0.0019, 0.5039], ["Ga", 0.1662, 0.1644, 0.5015], ["Ga", 0.337, 0.5032, 0.5029], ["Ga", 0.5004, 0.8334, 0.5042], ["Ga", 0.5002, 0.3334, 0.5036], ["Ga", 0.6682, 0.668, 0.5038], ["Ga", 0.8341, 0.9996, 0.5033], ["Ga", 0.6655, 0.1647, 0.5043], ["Ga", 0.8283, 0.4983, 0.5019], ["Ga", 0.9987, 0.8307, 0.5015], ["Ga", 0.9982, 0.3313, 0.5013], ["N", 0.0, 0.5, 0.4903], ["N", 0.1667, 0.8333, 0.4903], ["N", 0.0, 0.0, 0.4903], ["N", 0.1667, 0.3333, 0.4903], ["N", 0.3333, 0.6667, 0.4903], ["N", 0.3333, 0.1667, 0.4903], ["N", 0.5, 0.5, 0.4903], ["N", 0.6667, 0.8333, 0.4903], ["N", 0.5, 0.0, 0.4903], ["N", 0.6667, 0.3333, 0.4903], ["N", 0.8333, 0.6667, 0.4903], ["N", 0.8333, 0.1667, 0.4903], ["Ga", 0.0, 0.5, 0.4517], ["Ga", 0.1667, 0.8333, 0.4517], ["Ga", 0.0, 0.0, 0.4517], ["Ga", 0.1667, 0.3333, 0.4517], ["Ga", 0.3333, 0.6667, 0.4517], ["Ga", 0.3333, 0.1667, 0.4517], ["Ga", 0.5, 0.5, 0.4517], ["Ga", 0.6667, 0.8333, 0.4517], ["Ga", 0.5, 0.0, 0.4517], ["Ga", 0.6667, 0.3333, 0.4517], ["Ga", 0.8333, 0.6667, 0.4517], ["Ga", 0.8333, 0.1667, 0.4517], ["N", 0.1667, 0.6667, 0.439], ["N", 0.3333, 1.0, 0.439], ["N", 0.1667, 0.1667, 0.439], ["N", 0.3333, 0.5, 0.439], ["N", 0.5, 0.8333, 0.439], ["N", 0.5, 0.3333, 0.439], ["N", 0.6667, 0.6667, 0.439], ["N", 0.8333, 1.0, 0.439], ["N", 0.6667, 0.1667, 0.439], ["N", 0.8333, 0.5, 0.439], ["N", 0.0, 0.8333, 0.439], ["N", 1.0, 0.3333, 0.439], ["Ga", 0.1667, 0.6667, 0.4004], ["Ga", 0.3333, 1.0, 0.4004], ["Ga", 0.1667, 0.1667, 0.4004], ["Ga", 0.3333, 0.5, 0.4004], ["Ga", 0.5, 0.8333, 0.4004], ["Ga", 0.5, 0.3333, 0.4004], ["Ga", 0.6667, 0.6667, 0.4004], ["Ga", 0.8333, 1.0, 0.4004], ["Ga", 0.6667, 0.1667, 0.4004], ["Ga", 0.8333, 0.5, 0.4004], ["Ga", 0.0, 0.8333, 0.4004], ["Ga", 1.0, 0.3333, 0.4004], ["N", 0.0, 0.5, 0.3877], ["N", 0.1667, 0.8333, 0.3877], ["N", 0.0, 0.0, 0.3877], ["N", 0.1667, 0.3333, 0.3877], ["N", 0.3333, 0.6667, 0.3877], ["N", 0.3333, 0.1667, 0.3877], ["N", 0.5, 0.5, 0.3877], ["N", 0.6667, 0.8333, 0.3877], ["N", 0.5, 0.0, 0.3877], ["N", 0.6667, 0.3333, 0.3877], ["N", 0.8333, 0.6667, 0.3877], ["N", 0.8333, 0.1667, 0.3877], ["Ga", 0.0, 0.5, 0.3491], ["Ga", 0.1667, 0.8333, 0.3491], ["Ga", 0.0, 0.0, 0.3491], ["Ga", 0.1667, 0.3333, 0.3491], ["Ga", 0.3333, 0.6667, 0.3491], ["Ga", 0.3333, 0.1667, 0.3491], ["Ga", 0.5, 0.5, 0.3491], ["Ga", 0.6667, 0.8333, 0.3491], ["Ga", 0.5, 0.0, 0.3491], ["Ga", 0.6667, 0.3333, 0.3491], ["Ga", 0.8333, 0.6667, 0.3491], ["Ga", 0.8333, 0.1667, 0.3491], ["N", 0.1667, 0.6667, 0.3364], ["N", 0.3333, 1.0, 0.3364], ["N", 0.1667, 0.1667, 0.3364], ["N", 0.3333, 0.5, 0.3364], ["N", 0.5, 0.8333, 0.3364], ["N", 0.5, 0.3333, 0.3364], ["N", 0.6667, 0.6667, 0.3364], ["N", 0.8333, 1.0, 0.3364], ["N", 0.6667, 0.1667, 0.3364], ["N", 0.8333, 0.5, 0.3364], ["N", 0.0, 0.8333, 0.3364], ["N", 1.0, 0.3333, 0.3364], ["H", 0.3333, 1.0, 0.3163], ["H", 0.1667, 0.1667, 0.3163], ["H", 0.3333, 0.5, 0.3163], ["H", 0.5, 0.8333, 0.3163], ["H", 0.6667, 0.6667, 0.3163], ["H", 0.6667, 0.1667, 0.3163], ["H", 0.8333, 0.5, 0.3163], ["H", 0.0, 0.8333, 0.3163], ["H", 1.0, 0.3333, 0.3163], ["Ga", 0.9975, 0.4987, 0.0083], ["Ga", 0.1677, 0.8354, 0.0078], ["Ga", 0.0047, 0.0021, 0.9992], ["Ga", 0.1727, 0.3348, 0.9994], ["Ga", 0.3421, 0.6682, 0.9977], ["Ga", 0.3384, 0.1747, 0.0028], ["Ga", 0.5055, 0.5039, 0.9957], ["Ga", 0.6744, 0.8358, 0.9971], ["Ga", 0.5015, 0.0001, 0.9984], ["Ga", 0.6666, 0.3292, 0.0029], ["Ga", 0.8326, 0.6641, 0.9988], ["Ga", 0.8369, 0.1685, 0.9982], ["N", 0.1703, 0.6669, 0.0114], ["N", 0.3355, 0.0013, 0.0132], ["N", 0.1663, 0.1683, 0.0134], ["N", 0.3367, 0.5017, 0.0117], ["N", 0.5034, 0.8342, 0.011], ["N", 0.5053, 0.34, 0.0138], ["N", 0.6702, 0.6688, 0.0119], ["N", 0.8379, 0.003, 0.0116], ["N", 0.6691, 0.1614, 0.013], ["N", 0.8343, 0.5021, 0.0145], ["N", 0.9991, 0.8321, 0.0125], ["N", 0.0042, 0.3344, 0.0126], ["Ga", 0.1696, 0.6667, 0.0528], ["Ga", 0.3367, 0.0028, 0.0524], ["Ga", 0.1659, 0.1667, 0.0516], ["Ga", 0.335, 0.5, 0.0504], ["Ga", 0.5017, 0.8338, 0.0502], ["Ga", 0.5009, 0.3361, 0.0516], ["Ga", 0.6657, 0.6665, 0.0502], ["Ga", 0.8329, 0.9996, 0.0504], ["Ga", 0.6673, 0.1652, 0.0513], ["Ga", 0.8311, 0.5007, 0.0529], ["Ga", 0.9968, 0.8332, 0.0519], ["Ga", 0.0003, 0.33, 0.052], ["N", 0.0, 0.5, 0.064], ["N", 0.1667, 0.8333, 0.064], ["N", 0.0, 0.0, 0.064], ["N", 0.1667, 0.3333, 0.064], ["N", 0.3333, 0.6667, 0.064], ["N", 0.3333, 0.1667, 0.064], ["N", 0.5, 0.5, 0.064], ["N", 0.6667, 0.8333, 0.064], ["N", 0.5, 0.0, 0.064], ["N", 0.6667, 0.3333, 0.064], ["N", 0.8333, 0.6667, 0.064], ["N", 0.8333, 0.1667, 0.064], ["Ga", 0.0, 0.5, 0.1026], ["Ga", 0.1667, 0.8333, 0.1026], ["Ga", 0.0, 0.0, 0.1026], ["Ga", 0.1667, 0.3333, 0.1026], ["Ga", 0.3333, 0.6667, 0.1026], ["Ga", 0.3333, 0.1667, 0.1026], ["Ga", 0.5, 0.5, 0.1026], ["Ga", 0.6667, 0.8333, 0.1026], ["Ga", 0.5, 0.0, 0.1026], ["Ga", 0.6667, 0.3333, 0.1026], ["Ga", 0.8333, 0.6667, 0.1026], ["Ga", 0.8333, 0.1667, 0.1026], ["N", 0.1667, 0.6667, 0.1153], ["N", 0.3333, 1.0, 0.1153], ["N", 0.1667, 0.1667, 0.1153], ["N", 0.3333, 0.5, 0.1153], ["N", 0.5, 0.8333, 0.1153], ["N", 0.5, 0.3333, 0.1153], ["N", 0.6667, 0.6667, 0.1153], ["N", 0.8333, 1.0, 0.1153], ["N", 0.6667, 0.1667, 0.1153], ["N", 0.8333, 0.5, 0.1153], ["N", 0.0, 0.8333, 0.1153], ["N", 1.0, 0.3333, 0.1153], ["Ga", 0.1667, 0.6667, 0.1539], ["Ga", 0.3333, 1.0, 0.1539], ["Ga", 0.1667, 0.1667, 0.1539], ["Ga", 0.3333, 0.5, 0.1539], ["Ga", 0.5, 0.8333, 0.1539], ["Ga", 0.5, 0.3333, 0.1539], ["Ga", 0.6667, 0.6667, 0.1539], ["Ga", 0.8333, 1.0, 0.1539], ["Ga", 0.6667, 0.1667, 0.1539], ["Ga", 0.8333, 0.5, 0.1539], ["Ga", 0.0, 0.8333, 0.1539], ["Ga", 1.0, 0.3333, 0.1539], ["N", 0.0, 0.5, 0.1666], ["N", 0.1667, 0.8333, 0.1666], ["N", 0.0, 0.0, 0.1666], ["N", 0.1667, 0.3333, 0.1666], ["N", 0.3333, 0.6667, 0.1666], ["N", 0.3333, 0.1667, 0.1666], ["N", 0.5, 0.5, 0.1666], ["N", 0.6667, 0.8333, 0.1666], ["N", 0.5, 0.0, 0.1666], ["N", 0.6667, 0.3333, 0.1666], ["N", 0.8333, 0.6667, 0.1666], ["N", 0.8333, 0.1667, 0.1666], ["Ga", 0.0, 0.5, 0.2052], ["Ga", 0.1667, 0.8333, 0.2052], ["Ga", 0.0, 0.0, 0.2052], ["Ga", 0.1667, 0.3333, 0.2052], ["Ga", 0.3333, 0.6667, 0.2052], ["Ga", 0.3333, 0.1667, 0.2052], ["Ga", 0.5, 0.5, 0.2052], ["Ga", 0.6667, 0.8333, 0.2052], ["Ga", 0.5, 0.0, 0.2052], ["Ga", 0.6667, 0.3333, 0.2052], ["Ga", 0.8333, 0.6667, 0.2052], ["Ga", 0.8333, 0.1667, 0.2052], ["N", 0.1667, 0.6667, 0.2179], ["N", 0.3333, 1.0, 0.2179], ["N", 0.1667, 0.1667, 0.2179], ["N", 0.3333, 0.5, 0.2179], ["N", 0.5, 0.8333, 0.2179], ["N", 0.5, 0.3333, 0.2179], ["N", 0.6667, 0.6667, 0.2179], ["N", 0.8333, 1.0, 0.2179], ["N", 0.6667, 0.1667, 0.2179], ["N", 0.8333, 0.5, 0.2179], ["N", 0.0, 0.8333, 0.2179], ["N", 1.0, 0.3333, 0.2179], ["H", 0.3333, 1.0, 0.238], ["H", 0.1667, 0.1667, 0.238], ["H", 0.3333, 0.5, 0.238], ["H", 0.5, 0.8333, 0.238], ["H", 0.6667, 0.6667, 0.238], ["H", 0.6667, 0.1667, 0.238], ["H", 0.8333, 0.5, 0.238], ["H", 0.0, 0.8333, 0.238], ["H", 1.0, 0.3333, 0.238], ["La", 0.0161, 0.7909, 0.6198], ["N", 0.1267, 0.335, 0.6278], ["O", 0.8406, 0.6467, 0.9628], ["Mg", 0.6021, 0.1473, 0.7844], ["Mg", 0.7123, 0.7025, 0.6018], ["O", 0.6633, 0.3189, 0.6984], ["O", 0.8637, 0.8861, 0.704], ["Mg", 0.5157, 0.6874, 0.9438], ["O", 0.632, 0.6592, 0.8344], ["Mg", 0.4908, 0.2691, 0.8977], ["Mg", 0.6685, 0.4738, 0.9506], ["La", 0.3535, 0.0317, 0.7444], ["N", 0.845, 0.7584, 0.8806], ["N", 0.5696, 0.1708, 0.8224], ["La", 0.6972, 0.4504, 0.6259], ["N", 0.5165, 0.0743, 0.8965], ["La", 0.0184, 0.2801, 0.6685], ["N", 0.2959, 0.2044, 0.912], ["La", 0.0049, 0.4247, 0.6065], ["O", 0.4822, 0.0112, 0.9626], ["O", 0.2831, 0.0216, 0.6974], ["O", 0.0123, 0.5224, 0.7513], ["Mg", 0.0625, 0.0971, 0.8194], ["La", 0.7024, 0.822, 0.6648], ["O", 0.0253, 0.9892, 0.6452], ["La", 0.8624, 0.8181, 0.9341], ["N", 0.846, 0.6212, 0.5917], ["Mg", 0.9726, 0.3247, 0.7607], ["O", 0.4541, 0.6801, 0.7934], ["O", 0.6942, 0.3342, 0.9681], ["La", 0.6782, 0.8606, 0.8063], ["O", 0.1932, 0.1038, 0.8481], ["La", 0.0086, 0.0649, 0.7568], ["O", 0.7635, 0.0824, 0.6683], ["Mg", 0.0676, 0.5891, 0.6688], ["La", 0.667, 0.0333, 0.6147], ["O", 0.1662, 0.3336, 0.9616], ["O", 0.7101, 0.867, 0.5917], ["N", 0.881, 0.1897, 0.5926], ["La", 0.444, 0.2636, 0.6845], ["N", 0.1909, 0.7822, 0.6481], ["N", 0.4502, 0.9541, 0.5949], ["N", 0.1508, 0.5184, 0.8225], ["La", 0.1005, 0.9161, 0.8794], ["O", 0.1692, 0.0483, 0.7876], ["O", 0.0205, 0.6627, 0.7013], ["La", 0.804, 0.5023, 0.8823], ["O", 0.7963, 0.2856, 0.7769], ["O", 0.9712, 0.8214, 0.7523], ["N", 0.1825, 0.495, 0.6883], ["La", 0.4807, 0.7889, 0.7439], ["O", 0.6694, 0.5625, 0.7451], ["La", 0.3187, 0.012, 0.8208], ["O", 0.3314, 0.6629, 0.9607], ["O", 0.3016, 0.2459, 0.5892], ["La", 0.6255, 0.4054, 0.8196], ["O", 0.0167, 0.9985, 0.963], ["La", 0.9255, 0.3182, 0.8229], ["Mg", 0.1553, 0.5845, 0.7212], ["La", 0.4401, 0.4285, 0.7592], ["O", 0.8778, 0.5689, 0.836], ["O", 0.6693, 0.3802, 0.9182], ["Mg", 0.6053, 0.1901, 0.8612], ["O", 0.2831, 0.5285, 0.7456], ["La", 0.4213, 0.8439, 0.8837], ["Mg", 0.7796, 0.7656, 0.7371], ["La", 0.7469, 0.4022, 0.7395], ["N", 0.5879, 0.3754, 0.8638], ["O", 0.1347, 0.7754, 0.8025], ["N", 0.899, 0.4041, 0.6486], ["N", 0.1091, 0.9505, 0.5837], ["La", 0.3788, 0.5317, 0.8285], ["O", 0.3207, 0.2924, 0.7227], ["La", 0.288, 0.0164, 0.9398], ["Mg", 0.0215, 0.8459, 0.7897], ["Mg", 0.0061, 0.1531, 0.9474], ["O", 0.4719, 0.3806, 0.6458], ["O", 0.9052, 0.8836, 0.814], ["O", 0.1917, 0.4662, 0.9056], ["Mg", 0.8355, 0.7273, 0.8396], ["O", 0.0886, 0.8362, 0.9225], ["Mg", 0.3389, 0.3322, 0.9464], ["La", 0.1334, 0.506, 0.9414], ["O", 0.554, 0.7467, 0.9058], ["La", 0.0578, 0.8817, 0.6842], ["O", 0.4397, 0.9533, 0.7785], ["O", 0.3372, 0.1866, 0.9676], ["La", 0.0575, 0.1239, 0.6066], ["N", 0.47, 0.7354, 0.6435], ["O", 0.4143, 0.3913, 0.8042], ["O", 0.9693, 0.1582, 0.8472], ["La", 0.3702, 0.4915, 0.6206], ["O", 0.9724, 0.1105, 0.9094], ["N", 0.545, 0.778, 0.701], ["Mg", 0.3347, 0.769, 0.6187], ["O", 0.8116, 0.2774, 0.8678], ["O", 0.6874, 0.8361, 0.9611], ["La", 0.755, 0.0403, 0.7164], ["La", 0.2244, 0.6548, 0.7825], ["O", 0.615, 0.8841, 0.8554], ["O", 0.5276, 0.0135, 0.7223], ["La", 0.4175, 0.9231, 0.6765], ["La", 0.6685, 0.1738, 0.9381], ["O", 0.2636, 0.6097, 0.5925], ["Mg", 0.3832, 0.6312, 0.6789], ["N", 0.9868, 0.226, 0.727], ["N", 0.5217, 0.129, 0.6516], ["N", 0.7353, 0.9047, 0.7583], ["Mg", 0.0933, 0.6644, 0.8355], ["O", 0.6206, 0.2788, 0.5928], ["O", 0.5313, 0.2587, 0.7617], ["N", 0.5095, 0.5092, 0.9586], ["O", 0.2441, 0.7769, 0.7385], ["N", 0.2276, 0.8311, 0.8583], ["La", 0.394, 0.1177, 0.6127], ["La", 0.8011, 0.0686, 0.8781], ["Mg", 0.0399, 0.7077, 0.7388], ["Mg", 0.1967, 0.371, 0.7196], ["O", 0.5441, 0.5339, 0.5915], ["O", 0.7685, 0.6883, 0.6391], ["Mg", 0.6487, 0.7309, 0.8741], ["La", 0.174, 0.2627, 0.884], ["O", 0.0096, 0.2086, 0.7903], ["Mg", 0.718, 0.243, 0.668], ["O", 0.8666, 0.1942, 0.9619]]}, "structure_after_r2scan": {"lattice_angstrom": [[9.567, 5.524, 0.0], [-9.567, 5.524, 0.0], [0.0, 0.0, 50.618]], "sites_fractional": [["Ga", 0.0013, 0.504, 0.5458], ["Ga", 0.1657, 0.8534, 0.5544], ["Ga", 0.0096, 0.9898, 0.5516], ["Ga", 0.1814, 0.3329, 0.5532], ["Ga", 0.3252, 0.6623, 0.5567], ["Ga", 0.3081, 0.1551, 0.554], ["Ga", 0.5048, 0.5023, 0.5559], ["Ga", 0.673, 0.8393, 0.5554], ["Ga", 0.4889, 0.9901, 0.5575], ["Ga", 0.6543, 0.3182, 0.557], ["Ga", 0.8346, 0.6552, 0.5562], ["Ga", 0.838, 0.1687, 0.5568], ["N", 0.167, 0.6778, 0.5423], ["N", 0.3371, 0.0037, 0.5404], ["N", 0.1578, 0.1636, 0.5378], ["N", 0.339, 0.5053, 0.542], ["N", 0.4975, 0.8276, 0.5436], ["N", 0.4908, 0.3266, 0.5437], ["N", 0.6718, 0.6688, 0.5427], ["N", 0.8421, 0.0033, 0.5424], ["N", 0.6639, 0.1576, 0.5434], ["N", 0.8235, 0.4846, 0.5414], ["N", 0.9909, 0.8186, 0.5392], ["N", 0.01, 0.3379, 0.5424], ["Ga", 0.1701, 0.6717, 0.5027], ["Ga", 0.3351, 0.0013, 0.5028], ["Ga", 0.1662, 0.1662, 0.501], ["Ga", 0.3352, 0.5016, 0.5035], ["Ga", 0.5001, 0.8332, 0.5044], ["Ga", 0.4985, 0.3324, 0.5043], ["Ga", 0.6677, 0.6677, 0.5041], ["Ga", 0.8346, 0.0004, 0.5037], ["Ga", 0.6655, 0.1649, 0.5045], ["Ga", 0.8288, 0.4982, 0.5026], ["Ga", 0.9986, 0.831, 0.502], ["Ga", 0.0011, 0.3308, 0.5028], ["N", 0.0, 0.5, 0.4903], ["N", 0.1667, 0.8333, 0.4903], ["N", 0.0, 0.0, 0.4903], ["N", 0.1667, 0.3333, 0.4903], ["N", 0.3333, 0.6667, 0.4903], ["N", 0.3333, 0.1667, 0.4903], ["N", 0.5, 0.5, 0.4903], ["N", 0.6667, 0.8333, 0.4903], ["N", 0.5, 0.0, 0.4903], ["N", 0.6667, 0.3333, 0.4903], ["N", 0.8333, 0.6667, 0.4903], ["N", 0.8333, 0.1667, 0.4903], ["Ga", 0.0, 0.5, 0.4517], ["Ga", 0.1667, 0.8333, 0.4517], ["Ga", 0.0, 0.0, 0.4517], ["Ga", 0.1667, 0.3333, 0.4517], ["Ga", 0.3333, 0.6667, 0.4517], ["Ga", 0.3333, 0.1667, 0.4517], ["Ga", 0.5, 0.5, 0.4517], ["Ga", 0.6667, 0.8333, 0.4517], ["Ga", 0.5, 0.0, 0.4517], ["Ga", 0.6667, 0.3333, 0.4517], ["Ga", 0.8333, 0.6667, 0.4517], ["Ga", 0.8333, 0.1667, 0.4517], ["N", 0.1667, 0.6667, 0.439], ["N", 0.3333, 1.0, 0.439], ["N", 0.1667, 0.1667, 0.439], ["N", 0.3333, 0.5, 0.439], ["N", 0.5, 0.8333, 0.439], ["N", 0.5, 0.3333, 0.439], ["N", 0.6667, 0.6667, 0.439], ["N", 0.8333, 1.0, 0.439], ["N", 0.6667, 0.1667, 0.439], ["N", 0.8333, 0.5, 0.439], ["N", 0.0, 0.8333, 0.439], ["N", 1.0, 0.3333, 0.439], ["Ga", 0.1667, 0.6667, 0.4004], ["Ga", 0.3333, 1.0, 0.4004], ["Ga", 0.1667, 0.1667, 0.4004], ["Ga", 0.3333, 0.5, 0.4004], ["Ga", 0.5, 0.8333, 0.4004], ["Ga", 0.5, 0.3333, 0.4004], ["Ga", 0.6667, 0.6667, 0.4004], ["Ga", 0.8333, 1.0, 0.4004], ["Ga", 0.6667, 0.1667, 0.4004], ["Ga", 0.8333, 0.5, 0.4004], ["Ga", 0.0, 0.8333, 0.4004], ["Ga", 1.0, 0.3333, 0.4004], ["N", 0.0, 0.5, 0.3877], ["N", 0.1667, 0.8333, 0.3877], ["N", 0.0, 0.0, 0.3877], ["N", 0.1667, 0.3333, 0.3877], ["N", 0.3333, 0.6667, 0.3877], ["N", 0.3333, 0.1667, 0.3877], ["N", 0.5, 0.5, 0.3877], ["N", 0.6667, 0.8333, 0.3877], ["N", 0.5, 0.0, 0.3877], ["N", 0.6667, 0.3333, 0.3877], ["N", 0.8333, 0.6667, 0.3877], ["N", 0.8333, 0.1667, 0.3877], ["Ga", 0.0, 0.5, 0.3491], ["Ga", 0.1667, 0.8333, 0.3491], ["Ga", 0.0, 0.0, 0.3491], ["Ga", 0.1667, 0.3333, 0.3491], ["Ga", 0.3333, 0.6667, 0.3491], ["Ga", 0.3333, 0.1667, 0.3491], ["Ga", 0.5, 0.5, 0.3491], ["Ga", 0.6667, 0.8333, 0.3491], ["Ga", 0.5, 0.0, 0.3491], ["Ga", 0.6667, 0.3333, 0.3491], ["Ga", 0.8333, 0.6667, 0.3491], ["Ga", 0.8333, 0.1667, 0.3491], ["N", 0.1667, 0.6667, 0.3364], ["N", 0.3333, 1.0, 0.3364], ["N", 0.1667, 0.1667, 0.3364], ["N", 0.3333, 0.5, 0.3364], ["N", 0.5, 0.8333, 0.3364], ["N", 0.5, 0.3333, 0.3364], ["N", 0.6667, 0.6667, 0.3364], ["N", 0.8333, 1.0, 0.3364], ["N", 0.6667, 0.1667, 0.3364], ["N", 0.8333, 0.5, 0.3364], ["N", 0.0, 0.8333, 0.3364], ["N", 1.0, 0.3333, 0.3364], ["H", 0.3333, 1.0, 0.3163], ["H", 0.1667, 0.1667, 0.3163], ["H", 0.3333, 0.5, 0.3163], ["H", 0.5, 0.8333, 0.3163], ["H", 0.6667, 0.6667, 0.3163], ["H", 0.6667, 0.1667, 0.3163], ["H", 0.8333, 0.5, 0.3163], ["H", 0.0, 0.8333, 0.3163], ["H", 1.0, 0.3333, 0.3163], ["Ga", 0.9958, 0.4991, 0.0082], ["Ga", 0.1669, 0.8364, 0.0072], ["Ga", 0.003, 0.0032, 0.9992], ["Ga", 0.1718, 0.3351, 0.9993], ["Ga", 0.3398, 0.6682, 0.9976], ["Ga", 0.3368, 0.1735, 0.0017], ["Ga", 0.5034, 0.5047, 0.9955], ["Ga", 0.6721, 0.8359, 0.9964], ["Ga", 0.5009, 0.0006, 0.9978], ["Ga", 0.6649, 0.3297, 0.0026], ["Ga", 0.8315, 0.6656, 0.9985], ["Ga", 0.8356, 0.1695, 0.9979], ["N", 0.169, 0.6677, 0.0119], ["N", 0.3353, 0.0016, 0.0131], ["N", 0.166, 0.1687, 0.0134], ["N", 0.335, 0.5024, 0.0119], ["N", 0.5021, 0.8345, 0.011], ["N", 0.5029, 0.3392, 0.0136], ["N", 0.6692, 0.67, 0.0119], ["N", 0.8355, 0.0033, 0.0115], ["N", 0.6683, 0.1625, 0.0129], ["N", 0.8329, 0.503, 0.0143], ["N", 0.9984, 0.8332, 0.0126], ["N", 0.0032, 0.3351, 0.0126], ["Ga", 0.1697, 0.6671, 0.0525], ["Ga", 0.3367, 0.003, 0.0519], ["Ga", 0.1661, 0.1668, 0.0513], ["Ga", 0.3348, 0.5001, 0.0502], ["Ga", 0.5017, 0.834, 0.0498], ["Ga", 0.5003, 0.3359, 0.0512], ["Ga", 0.6655, 0.6668, 0.05], ["Ga", 0.8322, 0.9995, 0.0501], ["Ga", 0.6671, 0.1652, 0.051], ["Ga", 0.8307, 0.5008, 0.0525], ["Ga", 0.9967, 0.8333, 0.0517], ["Ga", 0.0003, 0.33, 0.0517], ["N", 0.0, 0.5, 0.064], ["N", 0.1667, 0.8333, 0.064], ["N", 0.0, 0.0, 0.064], ["N", 0.1667, 0.3333, 0.064], ["N", 0.3333, 0.6667, 0.064], ["N", 0.3333, 0.1667, 0.064], ["N", 0.5, 0.5, 0.064], ["N", 0.6667, 0.8333, 0.064], ["N", 0.5, 0.0, 0.064], ["N", 0.6667, 0.3333, 0.064], ["N", 0.8333, 0.6667, 0.064], ["N", 0.8333, 0.1667, 0.064], ["Ga", 0.0, 0.5, 0.1026], ["Ga", 0.1667, 0.8333, 0.1026], ["Ga", 0.0, 0.0, 0.1026], ["Ga", 0.1667, 0.3333, 0.1026], ["Ga", 0.3333, 0.6667, 0.1026], ["Ga", 0.3333, 0.1667, 0.1026], ["Ga", 0.5, 0.5, 0.1026], ["Ga", 0.6667, 0.8333, 0.1026], ["Ga", 0.5, 0.0, 0.1026], ["Ga", 0.6667, 0.3333, 0.1026], ["Ga", 0.8333, 0.6667, 0.1026], ["Ga", 0.8333, 0.1667, 0.1026], ["N", 0.1667, 0.6667, 0.1153], ["N", 0.3333, 1.0, 0.1153], ["N", 0.1667, 0.1667, 0.1153], ["N", 0.3333, 0.5, 0.1153], ["N", 0.5, 0.8333, 0.1153], ["N", 0.5, 0.3333, 0.1153], ["N", 0.6667, 0.6667, 0.1153], ["N", 0.8333, 1.0, 0.1153], ["N", 0.6667, 0.1667, 0.1153], ["N", 0.8333, 0.5, 0.1153], ["N", 0.0, 0.8333, 0.1153], ["N", 1.0, 0.3333, 0.1153], ["Ga", 0.1667, 0.6667, 0.1539], ["Ga", 0.3333, 1.0, 0.1539], ["Ga", 0.1667, 0.1667, 0.1539], ["Ga", 0.3333, 0.5, 0.1539], ["Ga", 0.5, 0.8333, 0.1539], ["Ga", 0.5, 0.3333, 0.1539], ["Ga", 0.6667, 0.6667, 0.1539], ["Ga", 0.8333, 1.0, 0.1539], ["Ga", 0.6667, 0.1667, 0.1539], ["Ga", 0.8333, 0.5, 0.1539], ["Ga", 0.0, 0.8333, 0.1539], ["Ga", 1.0, 0.3333, 0.1539], ["N", 0.0, 0.5, 0.1666], ["N", 0.1667, 0.8333, 0.1666], ["N", 0.0, 0.0, 0.1666], ["N", 0.1667, 0.3333, 0.1666], ["N", 0.3333, 0.6667, 0.1666], ["N", 0.3333, 0.1667, 0.1666], ["N", 0.5, 0.5, 0.1666], ["N", 0.6667, 0.8333, 0.1666], ["N", 0.5, 0.0, 0.1666], ["N", 0.6667, 0.3333, 0.1666], ["N", 0.8333, 0.6667, 0.1666], ["N", 0.8333, 0.1667, 0.1666], ["Ga", 0.0, 0.5, 0.2052], ["Ga", 0.1667, 0.8333, 0.2052], ["Ga", 0.0, 0.0, 0.2052], ["Ga", 0.1667, 0.3333, 0.2052], ["Ga", 0.3333, 0.6667, 0.2052], ["Ga", 0.3333, 0.1667, 0.2052], ["Ga", 0.5, 0.5, 0.2052], ["Ga", 0.6667, 0.8333, 0.2052], ["Ga", 0.5, 0.0, 0.2052], ["Ga", 0.6667, 0.3333, 0.2052], ["Ga", 0.8333, 0.6667, 0.2052], ["Ga", 0.8333, 0.1667, 0.2052], ["N", 0.1667, 0.6667, 0.2179], ["N", 0.3333, 1.0, 0.2179], ["N", 0.1667, 0.1667, 0.2179], ["N", 0.3333, 0.5, 0.2179], ["N", 0.5, 0.8333, 0.2179], ["N", 0.5, 0.3333, 0.2179], ["N", 0.6667, 0.6667, 0.2179], ["N", 0.8333, 1.0, 0.2179], ["N", 0.6667, 0.1667, 0.2179], ["N", 0.8333, 0.5, 0.2179], ["N", 0.0, 0.8333, 0.2179], ["N", 1.0, 0.3333, 0.2179], ["H", 0.3333, 1.0, 0.238], ["H", 0.1667, 0.1667, 0.238], ["H", 0.3333, 0.5, 0.238], ["H", 0.5, 0.8333, 0.238], ["H", 0.6667, 0.6667, 0.238], ["H", 0.6667, 0.1667, 0.238], ["H", 0.8333, 0.5, 0.238], ["H", 0.0, 0.8333, 0.238], ["H", 1.0, 0.3333, 0.238], ["La", 0.0243, 0.8164, 0.6182], ["N", 0.1065, 0.3401, 0.6295], ["O", 0.8384, 0.6506, 0.9627], ["Mg", 0.5849, 0.1478, 0.7842], ["Mg", 0.7072, 0.7067, 0.6027], ["O", 0.6362, 0.3241, 0.6967], ["O", 0.8411, 0.8863, 0.7044], ["Mg", 0.5043, 0.6841, 0.9433], ["O", 0.6146, 0.6583, 0.835], ["Mg", 0.489, 0.2814, 0.8981], ["Mg", 0.6661, 0.478, 0.9505], ["La", 0.3324, 0.0327, 0.7445], ["N", 0.8324, 0.7624, 0.8811], ["N", 0.5572, 0.1702, 0.8228], ["La", 0.6941, 0.4634, 0.628], ["N", 0.5001, 0.0778, 0.898], ["La", 0.9946, 0.2793, 0.67], ["N", 0.294, 0.2151, 0.9118], ["La", 0.9868, 0.4301, 0.608], ["O", 0.4856, 0.014, 0.9623], ["O", 0.26, 0.019, 0.6967], ["O", 0.9926, 0.5239, 0.7509], ["Mg", 0.0504, 0.0993, 0.8187], ["La", 0.6782, 0.8212, 0.6658], ["O", 0.0272, 0.0022, 0.6458], ["La", 0.8635, 0.8249, 0.9333], ["N", 0.8494, 0.6354, 0.5927], ["Mg", 0.9564, 0.3271, 0.7603], ["O", 0.4388, 0.6781, 0.7932], ["O", 0.6917, 0.3377, 0.9679], ["La", 0.6636, 0.8625, 0.8059], ["O", 0.1807, 0.1047, 0.8476], ["La", 0.0037, 0.0749, 0.7557], ["O", 0.7372, 0.0771, 0.6687], ["Mg", 0.0463, 0.5871, 0.6685], ["La", 0.6532, 0.0324, 0.6158], ["O", 0.1635, 0.3315, 0.9621], ["O", 0.7111, 0.873, 0.5918], ["N", 0.8656, 0.195, 0.5934], ["La", 0.4153, 0.2576, 0.684], ["N", 0.1654, 0.7687, 0.6449], ["N", 0.4459, 0.9632, 0.5944], ["N", 0.1333, 0.518, 0.8215], ["La", 0.0874, 0.9143, 0.8781], ["O", 0.156, 0.0519, 0.7869], ["O", 0.0008, 0.6636, 0.7006], ["La", 0.8021, 0.5055, 0.8818], ["O", 0.7775, 0.2823, 0.7755], ["O", 0.9605, 0.828, 0.7513], ["N", 0.1626, 0.495, 0.6883], ["La", 0.4619, 0.789, 0.7437], ["O", 0.6552, 0.5639, 0.746], ["La", 0.3058, 0.0147, 0.8202], ["O", 0.322, 0.6613, 0.9612], ["O", 0.2481, 0.2934, 0.5847], ["La", 0.6116, 0.4067, 0.82], ["O", 0.0089, 1.0, 0.9633], ["La", 0.9103, 0.3166, 0.8224], ["Mg", 0.1381, 0.5837, 0.7214], ["La", 0.4232, 0.4285, 0.76], ["O", 0.8652, 0.5748, 0.8358], ["O", 0.6696, 0.3855, 0.9183], ["Mg", 0.5951, 0.1926, 0.8617], ["O", 0.2645, 0.5283, 0.7454], ["La", 0.4092, 0.8464, 0.8828], ["Mg", 0.7647, 0.7679, 0.7383], ["La", 0.7274, 0.4014, 0.739], ["N", 0.5862, 0.3818, 0.8644], ["O", 0.1189, 0.7787, 0.8019], ["N", 0.8755, 0.3991, 0.6495], ["N", 0.1521, 0.9905, 0.5809], ["La", 0.3616, 0.5322, 0.8286], ["O", 0.2954, 0.2835, 0.724], ["La", 0.2958, 0.0216, 0.936], ["Mg", 0.0068, 0.8502, 0.7892], ["Mg", 0.004, 0.1552, 0.947], ["O", 0.4488, 0.3615, 0.6423], ["O", 0.89, 0.8839, 0.8139], ["O", 0.1617, 0.453, 0.9056], ["Mg", 0.8184, 0.7286, 0.8398], ["O", 0.0869, 0.8427, 0.9219], ["Mg", 0.3345, 0.3309, 0.9466], ["La", 0.1187, 0.5003, 0.9421], ["O", 0.5201, 0.7281, 0.9049], ["La", 0.0291, 0.8785, 0.6848], ["O", 0.4226, 0.955, 0.7781], ["O", 0.3337, 0.1809, 0.9667], ["La", 0.0371, 0.135, 0.6081], ["N", 0.4541, 0.7356, 0.6428], ["O", 0.3966, 0.3872, 0.8049], ["O", 0.9579, 0.1596, 0.8462], ["La", 0.3525, 0.4914, 0.6191], ["O", 0.9631, 0.1007, 0.9097], ["N", 0.5171, 0.7734, 0.7006], ["Mg", 0.3223, 0.7709, 0.6179], ["O", 0.8012, 0.278, 0.8682], ["O", 0.6793, 0.8343, 0.9604], ["La", 0.7368, 0.0422, 0.718], ["La", 0.2086, 0.657, 0.7825], ["O", 0.6051, 0.8869, 0.8563], ["O", 0.5097, 0.02, 0.7213], ["La", 0.3958, 0.9178, 0.6776], ["La", 0.6681, 0.1795, 0.9373], ["O", 0.257, 0.6134, 0.5913], ["Mg", 0.3601, 0.6288, 0.6777], ["N", 0.9696, 0.2307, 0.7264], ["N", 0.4968, 0.1184, 0.6508], ["N", 0.7167, 0.9057, 0.7583], ["Mg", 0.0796, 0.6663, 0.8347], ["O", 0.6246, 0.2947, 0.5936], ["O", 0.514, 0.2596, 0.7614], ["N", 0.5039, 0.5089, 0.9588], ["O", 0.2272, 0.7786, 0.7372], ["N", 0.2175, 0.8326, 0.8576], ["La", 0.397, 0.1374, 0.6127], ["La", 0.7955, 0.0704, 0.8775], ["Mg", 0.023, 0.7084, 0.7383], ["Mg", 0.1811, 0.3726, 0.7196], ["O", 0.5389, 0.5373, 0.5919], ["O", 0.7626, 0.6972, 0.6405], ["Mg", 0.6308, 0.7271, 0.8745], ["La", 0.166, 0.261, 0.8838], ["O", 0.9952, 0.2103, 0.7894], ["Mg", 0.6913, 0.2369, 0.6684], ["O", 0.8663, 0.1996, 0.9618]]}, "definitions": "The barrier for holes is the channel's valence edge less the insulator's, and that for electrons is the insulator's conduction edge less the channel's. By our own rule, the glass's valence edge passes over one filled level for every 20 anions, which in oxides usually puts it 0.2 to 0.7 eV under the highest, and with nitrogen can put it further. Its conduction edge passes over up to as many empty levels that are spread over fewer than ten atoms.", "run_times": ["r²SCAN and HSE06 on the channel's crystal (4 atoms): 11 s on 16 vCPUs (Intel Xeon).", "melt, quench and vibrations of the glass with PET-MAD, 6 runs (100 atoms): 1,719 to 1,904 s each on 4 vCPUs (AMD EPYC).", "r²SCAN relaxation of the glass in the DFT code, 6 runs (100 atoms): 181 to 784 s each on 16 vCPUs (AMD EPYC, Intel Xeon).", "levels of the glass in the DFT code, once with HSE06 and twice with dielectric-dependent PBE0, 6 runs (100 atoms): 412 to 674 s each on 16 vCPUs (AMD EPYC, Intel Xeon).", "melt and quench of the insulator on the channel with PET-MAD, 10 runs (293 atoms): 895 to 1,845 s each on 16 vCPUs (AMD EPYC, Intel Xeon).", "r²SCAN relaxation of the stack in the DFT code, 10 runs (383 atoms): 543 to 1,106 s each on 16 vCPUs (AMD EPYC, Intel Xeon)."]}